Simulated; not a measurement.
{"formula": "ZnRhF7", "space_group": "Imma", "property": "effective masses", "method": {"name": "r²SCAN without spin–orbit coupling or phonons, as the bare bands' conductivity masses, averaged over each edge's carriers at 300 K", "program": "The DFT code and BoltzTraP2 26.3.1"}, "notes": ["A carrier's mass is the harmonic mean over directions.", "The distance to the next band is the least at one k-point, among the states within 0.1 eV of the edge.", "The moments are held in their order, which a real crystal may have lost at 300 K. Another order, even of nearly the same energy, can halve or double a heavy mass.", "Values are capped at 50 mₑ. A heavier mass is only rough, and the interpolation's noise can make it far too light.", "The remaining notes are on the crystal's structure and ground state.", "r²SCAN can choose the wrong magnetic order, or give one to a crystal that really has none."], "caution": "Some of these results are doubtful; see the notes after them.", "values": {"electron_mass_mₑ": "over 50", "electron_masses_by_direction_mₑ": {"along b": 48, "along c": "over 50", "along a": "over 50"}, "electron_density_of_states_mass_mₑ": 28, "effective_density_of_conduction_states_at_300_K_per_cm3": 3.7e+21, "distance_to_the_next_conduction_band_of_its_spin_eV": 0.0, "hole_mass_mₑ": 15, "hole_masses_by_direction_mₑ": {"along b": 5.4, "along a": "over 50", "along c": "over 50"}, "hole_density_of_states_mass_mₑ": 16, "effective_density_of_valence_states_at_300_K_per_cm3": 1.5e+21, "distance_to_the_next_valence_band_of_its_spin_eV": 0.0}, "structure": {"cell": {"a": 7.184, "b": 11.175, "c": 6.525}, "sites": [["Zn", "4c", 0.25, 0.25, 0.25], ["Rh", "4a", 0, 0, 0], ["F", "4e", 0, 0.25, 0.3416], ["F", "8h", 0, -0.0271, 0.2739], ["F", "16j", 0.1882, 0.1185, 1.0336]], "relaxed_in": "r²SCAN", "starting_structure": "a calculated one from the Open Quantum Materials Database"}, "ground_state": {"method": "r²SCAN", "program": "dft", "energy_above_hull_meV_per_atom": 0, "magnetic_order": "antiferromagnetic", "kind_of_order_is_decided_in_this_method": false}, "notes_on_the_results": {"notes": ["Electrons: 47.9 mₑ along b, 98 along c and 220 along a, with a harmonic mean of 84. Their density-of-states mass, with all bands and valleys, is 27.8 mₑ. At the edge's own wavevector, the next band of its spin lies 0.03 eV higher. Among the states within 0.1 eV of the edge, that vertical distance falls to zero.", "Holes: 5.39 mₑ along b, 160 along a and 360 along c, with a harmonic mean of 15.4. Their density-of-states mass, with all bands and valleys, is 15.6 mₑ. At the edge's own wavevector, the next band of its spin lies 0.10 eV lower. Among the states within 0.1 eV of the edge, that vertical distance falls to zero.", "The gap of these bands, 0.59 eV, is well under HSE06's, 2.12, so their edges may be other states than the real ones, or have other shapes.", "The magnetic cell is twice as large as the crystal's primitive cell. That folds the bands, so the next band can be the same one, brought from another wavevector.", "The remaining notes are on the crystal's structure and ground state.", "The crystal's relaxation moved far from the starting structure.", "The magnetic order is undecided, since the lowest states are too close to rank with confidence.", "The gap depends on the order: in r²SCAN and on the same k-points, another state, with a net moment of 2.0 μB per formula unit, has a gap that is 0.14 eV narrower.", "Without a U, the gap in r²SCAN of a compound with moments on an open d shell can be several times too narrow.", "The ground state leaves out spin–orbit coupling, which is strong on Rh, and can change or remove the moments, and with them the order and any gap."], "on_the_method": {"known_error": "We have no test on magnets or on bands as narrow as its electrons' and holes', whose masses depend strongly on the functional, and whose real carriers often hop as small polarons."}}, "run_times": {"this_property": ["r²SCAN single point with band energies, 7 runs (36 atoms, 72 k-points, spin-polarised): from 36 s (bands at 30 k-points) to 2.1 min (bands at 160 k-points) on 16 vCPUs (AMD EPYC), summing to 11 min.", "BoltzTraP2, band interpolation and Boltzmann transport (36 atoms, 20 bands, 257 irreducible k-points): 7 s on 4 vCPUs (Intel Xeon).", "Together these used 2.8 vCPU-hours."]}}